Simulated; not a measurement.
{"formula": "LaMgPtGe2", "space_group": "I-4m2", "property": "surface energy and work function", "of": {"face": "(1 0 1)", "terminations": ["Mg, with Ge at 0.54 Å beneath it as cut", "La, with Pt at 0.99 Å beneath it as cut"]}, "method": {"name": "r²SCAN on a slab", "program": "dft", "known_error": "In our r²SCAN tests, work functions were 0.2 eV too low on average and up to 0.7 (37 faces of 16 crystals), and five elements' mean surface energies within 21% of measurement; compounds' are untested."}, "notes": ["The surface stress is rough: in our test on one face of a metal, it went from 0.8 to 1.9 N/m with the mesh and the thickness.", "The cut breaks 15.9 La–Ge (3.26 Å), 11.9 La–Mg (3.49 Å), 7.9 Mg–Pt (3.01 Å), 4.0 La–Pt (3.49 Å), 4.0 Mg–Ge (2.61 Å) and 4.0 Pt–Ge (2.61 Å) bonds per nm², for the two new faces together.", "The slab's two sides differ, so its energy and stress are their means, and any pair of numbers is in the order of the terminations.", "The slab is bare and stoichiometric. A learned potential (PET-OMat) chose its cut and starting positions, from which r²SCAN relaxed it, with its middle held. A reconstruction may have been missed, and no other thickness was tried.", "The values leave out spin–orbit coupling."], "structure": {"cell": {"a": 4.254, "c": 11.072}, "sites": [["La", "2a", 0, 0, 0], ["Mg", "2c", 0, 0.5, 0.25], ["Pt", "2d", 0, 0.5, 0.75], ["Ge", "4e", 0, 0, 0.387]], "relaxed_in": "r²SCAN", "starting_structure": "a guess, made by putting other elements into another crystal's structure, and relaxing or resizing it with learned potentials", "slab": {"atoms": 20, "thickness_A": 15.9, "surface_cell": {"a": 4.25, "b": 6.3, "gamma": 109.7}}}, "values": {"mean_surface_energy_J_per_m2": 1.18, "work_function_eV": [3.54, 2.25], "mean_tensile_surface_stress_averaged_over_directions_N_per_m": 1.0, "outer_atoms_move_out_from_slab_middle_A": [{"Mg": -0.12}, {"La": -0.27}]}, "ground_state": {"method": "r²SCAN", "program": "dft", "energy_above_hull_meV_per_atom": 0, "magnetic_order": "none"}, "notes_on_the_results": {"notes": ["Another cut of this face gives 1.31 J/m², as the mean of its two sides."]}, "run_times": {"this_property": ["The learned potential PET-OMat, first guess at the structure, which DFT may not use (5 atoms): 10 s on 4 vCPUs (AMD EPYC).", "The learned potential PET-OMat, screening and relaxations of candidate slabs, 3 runs (at most 112 atoms): from 20 s (1 face) to 2.1 min (12 faces) on 16 vCPUs, summing to 3.1 min.", "r²SCAN relaxation in a fixed cell, 6 runs (cell with vacuum): from 57 s (30 atoms, 36 k-points, 5 steps) to 4.7 min (60 atoms, 25 k-points, 6 steps) on 16 vCPUs (Intel Xeon), summing to 14 min.", "r²SCAN single point, 9 runs: from 25 s (10 atoms, 1,071 k-points) to 6.3 min (60 atoms, 49 k-points, cell with vacuum) on 16 vCPUs, summing to 19 min.", "r²SCAN single point, 2 runs (5 atoms): 3.3 min (2,873 k-points) and 4.7 min (2,184 k-points) on 4 vCPUs (Intel Xeon).", "Together these used 10 vCPU-hours.", "These runs were for 6 cuts of its faces together."]}}